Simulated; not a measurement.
{"formula": "La4PSe3", "space_group": "I4/mmm", "property": "electric field gradients and quadrupole couplings", "method": {"name": "r²SCAN+rVV10", "program": "dft", "known_error": "In our tests on 74 crystals, 83 quadrupole couplings of various elements lay typically 10% from the measured ones, and within 25% four times in five, though small ones can be far off."}, "notes": ["The gradients are for atoms at rest. Vzz is the tensor's principal value of largest size. A coupling is the size of eQVzz/h, for the isotope's tabulated quadrupole moment Q (Stone, IAEA, INDC(NDS)-0833, 2021). A site's number counts its element's sites in the structure's order."], "caution": "Some of these results are doubtful; see the notes after them.", "structure": {"cell": {"a": 6.069, "c": 12.139}, "sites": [["La", "4c", 0, 0.5, 0], ["La", "4e", 0, 0, 0.2412], ["P", "2a", 0, 0, 0], ["Se", "2b", 0, 0, 0.5], ["Se", "4d", 0, 0.5, 0.25]], "relaxed_in": "r²SCAN+rVV10", "starting_structure": "a calculated one, made by putting other elements into a structure from the Materials Project or the Crystallography Open Database and relaxing it with the learned potential PET-OMat"}, "values": {"sites": {"La1": {"Vzz_1e21_V_per_m2": -6.77, "asymmetry": 0.01, "Vzz_axis": "at right angles to c (towards a neighbouring P)", "isotope": "139La", "quadrupole_coupling_size_MHz": 33.7, "highest_NQR_line_MHz": 7.23}, "La2": {"Vzz_1e21_V_per_m2": -3.15, "asymmetry": 0.0, "Vzz_axis": "along c (along its bonds to P and Se)", "isotope": "139La", "quadrupole_coupling_size_MHz": 15.7, "highest_NQR_line_MHz": 3.36}, "P": {"Vzz_1e21_V_per_m2": -1.35, "asymmetry": 0.0}, "Se1": {"Vzz_1e21_V_per_m2": 3.01, "asymmetry": 0.0}, "Se2": {"Vzz_1e21_V_per_m2": -0.63, "asymmetry": 0.0}}}, "ground_state": {"method": "r²SCAN+rVV10", "program": "dft", "energy_above_hull_meV_per_atom": 11, "magnetic_order": "none"}, "notes_on_the_results": {"notes": ["At P, Se1 and Se2, a coarser mesh of k-points may change the gradient by up to a quarter, or by 0.04 × 10²¹ V/m² where it is small.", "The remaining notes are on the crystal's structure and ground state.", "Another structure of this formula, one from OQMD in space group Cmmm, lies 9 meV per atom below the crystal."]}, "run_times": {"this_property": ["r²SCAN+rVV10 single point with electric field gradients, 2 runs (8 atoms): 9 s (864 k-points) and 19 s (2,025 k-points) on 16 vCPUs (AMD EPYC)."]}}